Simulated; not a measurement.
{"title": "A matched pair for the selective deposition of W: WCl₅, with no inhibitor, on TiN(100) and on SiO₂", "precursor": "WCl₅ [tungsten pentachloride]", "co-reactant": "H₂ [hydrogen]", "series": ["Selective deposition: WCl₅ [tungsten pentachloride], with no inhibitor, on two surfaces. The first is each member in turn, and the second is amorphous SiO₂ with 4.1 OH per nm²", "Selective deposition: each precursor, with no inhibitor, on two surfaces. The first is bare TiN(100), and the second is amorphous SiO₂ with 4.1 OH per nm²"], "method": "Plane-wave PAW DFT, on periodic slabs. Learned potentials quenched any glass and proposed the poses and paths, and r²SCAN+rVV10 refined the lowest, so it gives the structures, bond lengths and charges. The other functionals' energies are single points on those structures, with hybrids only where the slab has a gap. A lower pose or path may exist, and only a few sorts of first reaction were searched.", "known_errors": "Such calculations failed our test of whether they predict a measured selectivity. A kinetic rule, which we fixed beforehand, turned their energies into a call of growth on one surface, on the other, or with no selectivity. It was right for 22 of 50 published cases (44%), where always saying “no selectivity” is right for 25. Of the 25 selective cases it got 6 and had 3 backwards, and it called 9 of the other 25 selective. Where all the functionals agreed it was right for 19 of 38. On 24 further cases it got 11, as does that same guess. This tests the slabs, the energies and that rule together, and says nothing of any one energy's accuracy. The simpler comparisons of rates that are given here weren't tested themselves, and neither they nor the methods' agreement should be read as a forecast of whether or where a film grows. Each surface is one small, ideal patch, which is taken to stay as it is. A rate is that of the most reactive site that was found, however scarce, so a face with few such sites can seem as reactive as one with many. Steps, grain boundaries, dirt, later reactions, the precursor's decomposition in the gas and the growth of nuclei are left out, so a ratio of first steps' rates isn't a film's selectivity. This method's transition states missed our check against measurements: r²SCAN+rVV10 put 18 of 19, mostly of small molecules on silicon and metals, lower against the gas than experiments do, and was off by 0.38 eV on average (76% of their mean size, or 3.7 decades in a rate at 250 °C), and rev-vdW-DF2 by 0.30 eV (59%). A second check judged r²SCAN+rVV10's mean errors by pass marks that we fixed beforehand. Its measurements are mostly of small molecules, and its desorptions mostly of weakly bound ones, near 200 K. The 55 free-energy barriers to desorption from metals were 22% off, mostly too high, which passes, but is no better than guessing one value for all (rev-vdW-DF2 was 30% off, mostly too low, and misses). Without Au and Ag r²SCAN+rVV10's error is 32%, which would miss. The 31 on bare oxides and graphite were 18% off, which passes (rev-vdW-DF2 was 29% off, and misses). The 20 prefactors of desorption were 1.5 decades off, mostly too high, which only just passes, but is no better than guessing one value for all. The 16 free-energy barriers to a first reaction on metals were 26% off, mostly too low, which misses (rev-vdW-DF2 was 26% off, mostly too low, and misses). The 14 free-energy barriers to a layer's decomposition on metals were 51% off, mostly too high, which misses, and is no better than guessing one value for all (rev-vdW-DF2 was 50% off, and misses). The worst was four times too high, in a perfect layer that left its fragments no free site, and 3 more layers gave no value. The 10 chances that a precursor reacts at a collision were 4.2 decades off, too high in 8, which misses, and is no better than guessing one value for all (rev-vdW-DF2 was 4.0 decades off, too high in 8, and misses). About half of those references are our estimates from the dose that saturates a face, whereas the calculation is for its best site. The 12 chances that H₂ or CH₄ reacts at a collision with a metal were 1.6 decades off, too high in 12, which passes (rev-vdW-DF2 was 1.0 decades off, too high in 10, and passes). The 43 full layers' densities were 27% off, which misses. On metals the outcome was right for 42 of 43 molecules that react on heating, and 18 of 27 that leave whole, which misses. Another 5 of its slowest cases hadn't ended. No rate was checked for a precursor of Mo, Ru or Hf, on a native oxide, or for any precursor on a layer. The SiO₂ slab isn't in its lowest form. The values here count from the slab as it was prepared, unless they say otherwise.", "definitions": "Energies are electronic ones, in eV, with no zero-point term. A binding energy, a top and a reaction energy count from the surface and the molecule apart, and are negative where they lie lower. A reaction's top is its highest saddle, or what stands in for one, and its products may lie higher still. Its barrier is that top above the whole molecule's bound state, as it's given. No barrier was searched between that state and the gas or a path's start, so the desorption barrier is taken as the binding's size. A reaction's values are those of the site where its path was followed, and its product may lie lower at another. A table of the fastest reaction's rates takes each method's own fastest at each temperature. A star marks what is bound to the surface, and ·H a molecule or ligand that has taken up a hydrogen.", "rates": {"about": "Rates are by transition-state theory, from each named method's energies on r²SCAN+rVV10's structures, with a value for each temperature. The spread is the range of the methods' logarithms. rev-vdW-DF2 and optB88-vdW are close kin, so their agreement shows little. Gases are ideal, with their translation, rigid rotation, symmetry number and spin. Calculated vibrations are r²SCAN+rVV10's harmonic ones, of the whole molecule and of the surface's light atoms that it engages. A small imaginary one counts as real, and any under 50 cm⁻¹ is raised to that. Estimated vibrations come from a rule of ours, which turns a gas's rigid motions into soft vibrations and is fitted to calculated ones, so their prefactors are only typical ones. On 919 calculated states, most of them outside that fit, it misses the free energy's thermal part by 12% on average (about 13-fold in a rate at 280 °C), and by far more with bulky ligands, so it's shifted to match a like calculated state where there is one. Every site is taken to cover 0.2 nm², to match the calculated one, to ignore its neighbours and to trap each molecule that strikes it while it's empty. Desorption follows from that by detailed balance. “At once” marks a constant over kT/h, about 10¹³ s⁻¹, where this theory fails and no spread is given. A reaction's rate is how fast an unreacted site is converted for good, if that were its only reaction. A product can fall back until its by-product leaves, or until a further step uses it up, which is assumed to take a second. Only the time that a site spends unreacted is counted, so a rate can exceed that step's. An H atom that splits off an arriving molecule on a metal is assumed not to return. The rate includes the wait for a molecule, so it can't exceed the collisions, and methods that all reach that limit may still differ on the barrier. Tunnelling, other conformers and a weakly bound molecule's free gliding are left out, so the spread isn't the whole error. These are single steps on an ideal face, and not rates of growth.", "celsius": [250, 400, 550], "pressures_Pa": {"precursor": 10, "co-reactant": 100}}, "surfaces": {"TiN(100)": {"is": "bare TiN(100)", "work_function_eV": {"r²SCAN+rVV10": 2.79}}, "SiO₂": {"is": "amorphous SiO₂ with 4.1 OH per nm²", "note": "This is one patch of 1.5 nm² of one glass, whose sites differ from each other and from other patches'. It has strained small rings, and hollows about 5 Å deep.", "slab's_band_edges_from_the_vacuum_eV": {"r²SCAN+rVV10": {"highest_filled": -8.15, "lowest_empty": -1.93}, "HSE06-D3(BJ)": {"highest_filled": -9.09, "lowest_empty": -1.75}}}}, "precursor_on_the_clean_surfaces": {"TiN(100)": {"cell": "1.16 nm², 104 atoms before the gas, 3×3 k-points and 510 eV", "whole_molecule": {"held_by": "1 bond between its W and the face's N and 4 bonds between its Cl and the face's Ti", "shortest_distances_Å": {"its W to the face's N": 2.14, "its Cl to the face's Ti": 2.42}, "its_most_stretched_bond": "W–Cl, by 9%", "bader_charge_of_the_bound_molecule_e": -1.29, "binding_energy_eV": {"r²SCAN+rVV10": -5.82, "rev-vdW-DF2": -5.18, "optB88-vdW": -5.33, "spread": "0.64 eV (11%)"}, "vibrations": "calculated", "desorption": {"log10_prefactor_per_second_at_400_C": 19.2, "log10_rate_constant_per_second": {"r²SCAN+rVV10": [-35.5, -23.3, -15.6], "rev-vdW-DF2": [-29.3, -18.5, -11.6], "optB88-vdW": [-30.8, -19.7, -12.6], "spread": [6.2, 4.8, 4.0]}}}, "fastest_reaction_by_r²SCAN+rVV10_at_400_C": {"equation": "WCl₅ → WCl₄* + Cl*", "doubts": ["Some of these results are doubtful; see the notes after them."], "sort": "scission of its W–Cl bond", "lengths_at_its_top_Å": {"W–Cl, parting": 3.32}, "bader_charge_of_the_gas's_atoms_at_its_end_e": -1.61, "barrier_eV": {"r²SCAN+rVV10": 0.93, "rev-vdW-DF2": 0.92, "optB88-vdW": 0.87, "spread": "0.06 eV (6%)"}, "reaction_energy_eV": {"r²SCAN+rVV10": -5.9, "rev-vdW-DF2": -5.25, "optB88-vdW": -5.43, "spread": "0.65 eV (11%)"}, "vibrations": "calculated", "log10_prefactor_per_second_at_400_C": 12.8, "notes_on_the_results": {"doubts": ["By r²SCAN+rVV10 at 400 °C its product mostly falls back, so its rate rests on the assumed further step, and would be higher if that is quicker."]}}, "log10_rate_of_the_fastest_reaction_per_site_per_second": {"r²SCAN+rVV10": [1.2, 1.0, 0.9], "rev-vdW-DF2": [1.1, 1.0, 0.9], "optB88-vdW": [1.4, 1.2, 1.0], "spread": [0.3, 0.2, 0.1]}}, "SiO₂": {"cell": "1.45 nm², 101 atoms before the gas, 1×1 k-points and 540 eV", "whole_molecule": {"held_by": "1 bond between its W and the face's O and 3 hydrogen bonds between its Cl and the face's H", "shortest_distances_Å": {"its W to the face's O": 2.2, "its Cl to the face's H": 2.15}, "its_most_stretched_bond": "W–Cl, by 5%", "bader_charge_of_the_bound_molecule_e": -0.04, "binding_energy_eV": {"r²SCAN+rVV10": -1.17, "rev-vdW-DF2": -0.98, "optB88-vdW": -1.15, "HSE06-D3(BJ)": -1.2, "spread": "0.22 eV (19%)"}, "vibrations": "calculated", "desorption": {"log10_prefactor_per_second_at_400_C": 17.8, "log10_rate_constant_per_second": {"r²SCAN+rVV10": [7.5, 9.8, 11.3], "rev-vdW-DF2": [9.3, 11.2, 12.4], "optB88-vdW": [7.7, 10.0, 11.4], "HSE06-D3(BJ)": [7.2, 9.6, 11.0], "spread": [2.1, 1.6, 1.4]}}}, "fastest_reaction_by_r²SCAN+rVV10_at_400_C": {"equation": "O–H* + WCl₅ → O–WCl₄* + HCl", "doubts": ["Some of these results are doubtful; see the notes after them."], "sort": "exchange of its Cl with the face's O–H", "lengths_at_its_top_Å": {"O–H, parting": 2.39, "H–Cl, forming": 1.3, "W–O, forming": 1.86}, "barrier_eV": {"r²SCAN+rVV10": 0.62, "rev-vdW-DF2": 0.63, "optB88-vdW": 0.6, "HSE06-D3(BJ)": 0.64, "spread": "0.04 eV (6%)"}, "reaction_energy_with_the_by_product_in_the_gas_eV": {"r²SCAN+rVV10": -0.64, "rev-vdW-DF2": -0.42, "optB88-vdW": -0.58, "HSE06-D3(BJ)": -0.64, "spread": "0.22 eV (34%)"}, "the_same_with_the_product_settled_to_a_lower_form_which_the_rates_do_not_use_eV": {"r²SCAN+rVV10": -0.91, "rev-vdW-DF2": -0.72, "optB88-vdW": -0.87, "HSE06-D3(BJ)": -0.96, "spread": "0.24 eV (26%)"}, "desorption_barrier_of_the_by_product_eV": "The products lie under 0.1 eV higher apart than where the path ended, which may be a strained state.", "vibrations": "calculated", "log10_prefactor_per_second_at_400_C": 13.7, "notes_on_the_results": {"doubts": ["Another proposed path, which might be lower, came to nothing in DFT.", "Its saddle is very loose, or another motion's."]}}, "log10_rate_of_the_fastest_reaction_per_site_per_second": {"r²SCAN+rVV10": [4.0, 3.4, 2.8], "rev-vdW-DF2": [2.7, 2.1, 1.7], "optB88-vdW": [4.0, 3.3, 2.8], "HSE06-D3(BJ)": [4.0, 3.4, 2.9], "spread": [1.3, 1.3, 1.2]}, "other_reactions": [{"equation": "WCl₅ → WCl₄* + Cl*", "r²SCAN+rVV10": {"reaction_energy_eV": -1.25}}]}}, "co_reactant_on_the_clean_surface": {"TiN(100)": {"cell": "1.16 nm², 104 atoms before the gas, 3×3 k-points and 510 eV", "whole_molecule": {"held_by": "no bond or hydrogen bond, going by distances", "shortest_distances_Å": {"its H to the face's Ti": 2.24}, "bader_charge_of_the_bound_molecule_e": -0.02, "binding_energy_eV": {"r²SCAN+rVV10": -0.18, "rev-vdW-DF2": -0.12, "optB88-vdW": -0.13, "spread": "0.06 eV (33%)"}, "vibrations": "calculated", "desorption": {"log10_rate_constant_per_second": {"r²SCAN+rVV10": ["at once", "at once", "at once"], "rev-vdW-DF2": ["at once", "at once", "at once"], "optB88-vdW": ["at once", "at once", "at once"]}}}, "fastest_reaction_by_r²SCAN+rVV10_at_400_C": {"equation": "H₂ → H* + H*, on the face's metal atoms", "doubts": ["Some of these results are doubtful; see the notes after them."], "sort": "scission of its H–H bond on the face's metal atoms", "lengths_at_its_top_Å": {"H–H, parting": 1.4}, "bader_charge_of_the_gas's_atoms_at_its_end_e": -1.01, "barrier_eV": {"r²SCAN+rVV10": 1.18, "rev-vdW-DF2": 1.27, "optB88-vdW": 1.26, "spread": "0.09 eV (8%)"}, "top_eV": {"r²SCAN+rVV10": 1.01, "rev-vdW-DF2": 1.16, "optB88-vdW": 1.13, "spread": "0.15 eV (15%)"}, "reaction_energy_eV": {"r²SCAN+rVV10": 0.34, "rev-vdW-DF2": 0.64, "optB88-vdW": 0.52, "spread": "0.30 eV (88%)"}, "vibrations": "calculated", "log10_prefactor_per_second_at_400_C": 12.2, "notes_on_the_results": {"doubts": ["By r²SCAN+rVV10 at 400 °C its H could return within a second, so its rate holds only if that H is carried off."]}}, "log10_rate_of_the_fastest_reaction_per_site_per_second": {"r²SCAN+rVV10": [-5.1, -3.0, -1.7], "rev-vdW-DF2": [-6.6, -4.2, -2.6], "optB88-vdW": [-6.3, -4.0, -2.5], "spread": [1.5, 1.2, 0.9]}, "other_reactions": [{"equation": "H₂ → H* + H*, with one H going to the face's N", "r²SCAN+rVV10": {"top_eV": 0.68, "reaction_energy_eV": 0.59}, "notes_on_the_results": {"doubts": ["At 400 °C its product mostly falls back."]}}]}}, "co_reactant_on_what_the_precursor_leaves_at_250_C": {"SiO₂": {"the_fragment": "It's the product of O–H* + WCl₅ → O–WCl₄* + HCl. The fragment is taken as given. By r²SCAN+rVV10 at 250 °C and 10 Pa it forms at 10^4.0 s⁻¹ for each site. That first reaction has doubts of its own. An atom that is called the face's may be the fragment's.", "cell": "1.45 nm², 105 atoms before the gas, 1×1 k-points and 540 eV", "whole_molecule": {"held_by": "no bond or hydrogen bond, going by distances", "shortest_distances_Å": {"its H to the face's Cl": 3.14}, "bader_charge_of_the_bound_molecule_e": 0.0, "binding_energy_eV": {"r²SCAN+rVV10": -0.07, "rev-vdW-DF2": -0.06, "optB88-vdW": -0.09, "HSE06-D3(BJ)": -0.08, "spread": "0.03 eV"}, "vibrations": "calculated", "desorption": {"log10_prefactor_per_second_at_400_C": 12.2, "log10_rate_constant_per_second": {"r²SCAN+rVV10": [12.7, 12.6, 12.5], "rev-vdW-DF2": [12.7, 12.6, 12.6], "optB88-vdW": [12.5, 12.5, 12.4], "HSE06-D3(BJ)": [12.5, 12.5, 12.4], "spread": [0.2, 0.1, 0.2]}}}, "fastest_reaction_by_r²SCAN+rVV10_at_400_C": {"equation": "WCl₄* + H₂ → WHCl₃* + HCl", "doubts": ["Some of these results are doubtful; see the notes after them."], "sort": "transfer of its hydrogen to the fragment's Cl", "lengths_at_its_top_Å": {"H–H, parting": 0.74, "H–Cl, forming": 3.07, "W–H, forming": 4.13}, "barrier_eV": {"r²SCAN+rVV10": 1.04, "rev-vdW-DF2": 0.97, "optB88-vdW": 1.0, "HSE06-D3(BJ)": 0.99, "spread": "0.07 eV (7%)"}, "top_eV": {"r²SCAN+rVV10": 0.97, "rev-vdW-DF2": 0.91, "optB88-vdW": 0.91, "HSE06-D3(BJ)": 0.9, "spread": "0.07 eV (7%)"}, "the_same_with_the_product_settled_to_a_lower_form_which_the_rates_do_not_use_eV": {"r²SCAN+rVV10": 1.07, "rev-vdW-DF2": 1.07, "optB88-vdW": 1.12, "HSE06-D3(BJ)": 0.94, "spread": "0.18 eV (17%)"}, "vibrations": "calculated", "log10_prefactor_per_second_at_400_C": 11.4, "notes_on_the_results": {"doubts": ["Its saddle is very loose, or another motion's."]}}}}, "comparison": {"about": "These are calculated steps on ideal slabs, and no forecast of whether or where a film grows, even where the methods agree. A rule that we built on such steps called 22 of 50 published cases of selective deposition rightly (44%), where always saying “no selectivity” gets 25. What follows comes from the same states as the rates above. The precursor's uptake is how often an empty site gains it for at least a second. Where the bound molecule stays that long, every collision is assumed to count, less any that a calculated saddle before that state turns back. Otherwise it's the collisions times the chance of its likeliest reaction that leaves its central atom there. It has a range where a product can fall back or carry that atom off, or where the whole molecule, if it ignored its neighbours, would fill most sites but leaves within a second, as the further step that uses that state up takes a second or no time. Where r²SCAN+rVV10 has a by-product leave within that second, its calculated exit is the further step, and gives no range.", "log10_of_the_precursor's_uptake_on_TiN(100)_over_that_on_SiO₂": {"r²SCAN+rVV10": [0.1, 0.7, 1.2], "rev-vdW-DF2": [1.3, 2.0, 2.3], "optB88-vdW": [0.1, 0.7, 1.2], "spread": [1.2, 1.3, 1.1]}, "at_400_C": "By r²SCAN+rVV10, on TiN(100) the precursor binds by 5.8 eV and stays, and is assumed to be taken up at every collision, which is an upper limit, as any barrier on its way in is left out. On SiO₂ the precursor is taken up by reacting (O–H* + WCl₅ → O–WCl₄* + HCl), at about 10^3 s⁻¹. Its calculated uptake is within tenfold on the two by r²SCAN+rVV10 and optB88-vdW, but at least tenfold faster on TiN(100) by rev-vdW-DF2. It's over 1 s⁻¹ on both by all 3 methods."}, "run_times": {"about": "Measured hours of all the calculations that this pair draws on, most of which other records share. A card is a GPU.", "programs": ["dft", "dft", "PET-MAD-S 1.6.0", "simple-dftd3 1.7"], "r²SCAN+rVV10": {"core_hours": 588.62}, "rev-vdW-DF2": {"core_hours": 42.74}, "optB88-vdW": {"core_hours": 35.45}, "HSE06-D3(BJ)": {"core_hours": 46.25}, "ωB97M-V": {"core_hours": 5.72}, "searches, and other runs": {"core_hours": 125.01, "card_hours": 0.07}}}